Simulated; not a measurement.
{"formula": "MgSeO3", "space_group": "Pnma", "property": "point defect", "of": {"defect": "Fe on Mg's site"}, "method": {"name": "r²SCAN supercell at one k-point, searched from several starting structures in PBEsol, relaxed in VASP, given its energies by single points in our DFT code, corrected for its size, and set against HSE06's band edges", "program": "VASP 6.6.1 for the supercells' structures, with our DFT code for their energies, our DFT code for the band edges and the permittivity, and pydefect 0.10.1 for the correction", "known_error": "Twenty-nine levels of Ti to Cu, nearly all in tetrahedral semiconductors, were 0.2 eV from measured ones on average, but both in gaps of over 3.5 eV were 0.8 too high; formation energies were 0.5 eV off for Schottky and Frenkel pairs, nearly all in halides, and a like calculation of neutral oxygen vacancies was 0.8 eV off. All those tests but the oxygen vacancies' had VASP's energies for the supercells, and not our DFT code's. The cells weren't relaxed again in our DFT code, which would usually change the energies only slightly. A capture's relaxation and emission peak are more sensitive to that."}, "notes": ["Charges from +4 to −4 were calculated, in a supercell of 80 atoms whose images lie 10.0 Å apart. There, at one mean-value k-point, away from Γ, VASP relaxed 50 defect structures with PBEsol, and then, with r²SCAN, the best at each charge that the defect held. A relaxation stops, often at its first step in the second functional, once it is predicted to gain under 4 meV more in the first or 8 meV in the second, and that gain is counted. One that runs out of steps may have up to 50 meV left. The size correction (after Kumagai and Oba) uses a static permittivity of 7.2 to 10.6 by axis.", "Where Fe has a partly filled d or f shell, its levels are less sure, since r²SCAN misplaces such a shell.", "The remaining notes are on the crystal's structure and ground state.", "A real form can lie above another if it is made at high pressure or temperature. DFT can also misrank two forms, as r²SCAN puts rutile above anatase, and hcp Co above bcc.", "The gap in r²SCAN is typically 20 to 30% too narrow, by our tests."], "caution": "Some of these results are doubtful; see the notes after them.", "values": {"host_band_gap_eV": 5.61, "stable_charges": [1, 0, -4], "transition_levels": [{"charges": "+1/0", "above_valence_band_eV": 1.97, "below_conduction_band_eV": 3.64}, {"charges": "0/-4", "above_valence_band_eV": 4.43, "below_conduction_band_eV": 1.18}], "formation_energy_with_fermi_level_at_valence_band_top_eV": {"+3": -0.32, "+2": -0.54, "+1": -1.02, "0": 0.96, "-1": 5.55, "-2": null, "-3": null, "-4": 18.7}, "formation_energy_with_fermi_level_in_mid_gap_eV": 0.96, "growth_for_these_energies": {"favours_the_defect": "most", "chemical_potentials_from_elements_at_0_K_eV": {"Fe": -2.31, "Mg": -4.94}, "in_equilibrium_with": ["elemental Se", "solid Fe₂O₃ from the Materials Project", "solid MgSe₂O₅ from the Materials Project"]}, "unpaired_electrons": {"+1": 5, "0": 4, "-4": 4}, "capture_of_a_carrier": {"charge_before": 1, "captures": "electron", "zero_phonon_line_eV": 3.64, "relaxation_energy_eV": 0.85, "mean_phonon_energy_meV": 65, "huang_rhys_factor": 13.2, "classical_barrier_to_nonradiative_capture_eV": 2.27, "emission_peak_if_radiative_eV": 2.79, "emission_width_at_300_K_eV": 0.6}}, "structure": {"cell": {"a": 5.933, "b": 7.663, "c": 5.004}, "sites": [["Mg", "4a", 0, 0, 0], ["Se", "4c", 0.0224, 0.25, 0.4819], ["O", "4c", 0.0691, 0.25, 0.8208], ["O", "8d", 0.1825, 0.0787, 0.3619]], "relaxed_in": "r²SCAN", "starting_structure": "a calculated one from the Materials Project"}, "ground_state": {"method": "r²SCAN", "program": "our DFT code", "energy_above_hull_meV_per_atom": 37, "magnetic_order": "none"}, "notes_on_the_results": {"notes": ["Aligned by the mean electrostatic potential, HSE06's valence-band top lies 0.59 eV below r²SCAN's, and its conduction-band bottom 0.39 eV above r²SCAN's, whose gap is 4.63 eV with the supercell's settings. Unless it is said below, a deep level stays put while those edges move, so its depth changes by that edge's shift.", "The formation energies and levels are from single points in our DFT code with r²SCAN, at the same k-point, on the structures that VASP relaxed: the perfect cell's and the defect's at charges of +4, +3, +2, +1, 0, −1, −2, −3 and −4. The elements' energies are our DFT code's too, as the chemical potentials are. The structures, the spins, the orbitals that decide which states count and the relaxation that follows a capture are VASP's. So are r²SCAN's own gap and band edges above, and the energy by which the perfect crystal traps a carrier, which therefore compares only roughly with the energies here.", "The level (0/−4) takes more than one electron at once, but a charge between may be stable, so a negative U isn't shown.", "At a charge of 0, with four unpaired electrons and 94% of the atoms' spin on one Fe, it has 6 O at 2.09 to 2.25 Å, where Mg had 6 O at 2.09 to 2.19 Å. At a charge of +1, with five unpaired electrons and 85% of the atoms' spin on one Fe, it has 6 O at 2.01 to 2.12 Å, where Mg had 6 O at 2.09 to 2.19 Å. At a charge of −4, with four unpaired electrons and 90% of the atoms' spin on one Fe, it has 6 O at 1.98 to 2.33 Å, where Mg had 6 O at 2.09 to 2.19 Å, and one O atom has moved 1.2 Å off its site.", "At a charge of +1 the defect can capture an electron from the conduction-band bottom, which frees 3.64 eV. The atoms then move, by 1.8 amu^½ Å in mass-weighted distance, and give 0.85 eV to phonons, so the emission peaks at 2.79 eV. Of that relaxation, 0.35 eV is the correction for the cell's size, mostly for the ions' polarisation beyond it. The motion and its forces are only those within the cell. By the forces that set off that motion, the phonons' mean energy is 65 meV, and so the Huang–Rhys factor is 13. That makes the band 0.55 eV wide at half its height in the cold, and 0.60 eV at 300 K. The two states' parabolas cross 2.3 eV up, which is the classical barrier to capture without light. Any error in HSE06's gap passes into these energies. Stiff modes rule the phonons' mean energy, so the Huang–Rhys factor is a lower bound. This isn't the light of a transition within Fe's own d or f shells, which wasn't calculated. The electron is taken from its band's edge, though by this method it first traps itself in this crystal, by 1.50 eV, which would lower the zero-phonon line by as much. In our tests in GaN, this method's emission peaks were 0.15 to 0.9 eV too low.", "With the Fermi level at the valence-band top, the formation energy is 2.32 eV at a charge of +4. By these runs that charge is never stable, and in a larger cell the defect may not keep it.", "O₂ is taken as no richer than at 1000 K and 1 bar, and all else is at 0 K. With the Fermi level less than 1.02 eV above the valence-band top, or near enough to the conduction-band bottom, its energy may be below zero, and if so it would form until it had pushed the Fermi level back.", "The size correction reaches 2.8 eV, so the energy at a charge of +3 and −4 is less sure. By this method, the last electron at a charge of −4 is bound hardly more deeply, if at all, than one that traps itself in the perfect crystal, which gains 1.50 eV with its self-interaction avoided. So it may belong or pass to the host, and that charge may not be stable. An electron that might trap itself beside it wasn't sought. Only the nearest neighbours are listed, so longer bonds may be left out. HSE06 often makes so wide a gap too narrow, by a few tenths of an eV or, in the widest, by over 2 eV, so levels may lie further from one edge or both than is given, and one just inside the true gap may be missed. The edges' error also passes into the formation energies of charged states, and of those with a shallow or localised carrier.", "At one or more charges, the potentials at the distant atoms, on which the correction for the supercell's size is aligned, disagree among themselves. So that correction is unusually uncertain there, and the values that it's likeliest to spoil aren't given.", "The remaining notes are on the crystal's structure and ground state.", "The crystal lies 37 meV per atom above another structure of this formula, one built by analogy with a form of NiSeO₃, in space group C2/c."]}, "run_times": {"this_property": ["Our DFT code, r²SCAN single point (20 atoms, 54 k-points): 10 s on 4 vCPUs (AMD EPYC).", "Our DFT code, HSE06 single point with band energies (20 atoms, 24 k-points, bands at 2 k-points): 53 s on 16 vCPUs (AMD EPYC).", "Our DFT code, r²SCAN single point with band energies (20 atoms, 96 k-points, bands at 4 k-points): 14 s on 4 vCPUs (AMD EPYC).", "Our DFT code, r²SCAN DFPT Γ-point phonons, permittivity and Born charges with their ground state (20 atoms, 54 k-points, further k-points of its own for the field's response): 34 s on 16 vCPUs (AMD EPYC).", "pydefect, finite-size charge corrections, 58 runs: 1 to 4 s each on 4 vCPUs (AMD EPYC), summing to 2.1 min.", "Our DFT code, r²SCAN single point, 10 runs (80 atoms, 1 k-point): from 41 s to 4.4 min (spin-polarised, charged cell) on 4 vCPUs (Intel Xeon), summing to 23 min.", "Its runs, timed or not, include those on the perfect crystal, and any on an element, but not those behind its hull of competing phases."]}}